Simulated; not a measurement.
{"formula": "Mg5ZnO6", "space_group": "C2/m", "property": "point defect", "of": {"defect": "Co on Mg's site", "site": ["Mg", "2a", 0, 0, 0]}, "method": {"name": "HSE06 supercell at one k-point, with the atoms held where r²SCAN left them after a search in PBEsol, and corrected for its size", "program": "VASP 6.6.1, with our DFT code for the band gap and the permittivities, and pydefect 0.10.1 for the correction", "known_error": "Twelve levels of V to Ni in five semiconductors, none an oxide or halide, lay 0.2 eV too near the valence band on average and up to 0.75."}, "notes": ["VASP then ran HSE06 on five of the defect's structures and on the perfect cell, with the atoms held. Those are the states that were stable in r²SCAN or might become so, with any other spin that lay lowest in PBEsol but that neither of the two could hold, and the hybrid hasn't tested any other charge. The valence-band top is the perfect cell's highest level, moved by r²SCAN's step from its k-point to the true top, and the gap of 5.5 eV is HSE06's by our DFT code.", "Only the nearest neighbours are listed, so longer bonds may be left out.", "The remaining notes are on the crystal's structure and ground state.", "The gap in r²SCAN is typically 20 to 30% too narrow, by our tests."], "caution": "Some of these results are doubtful; see the notes after them.", "structure": {"cell": {"a": 5.164, "b": 8.94, "c": 5.163, "beta": 109.51}, "sites": [["Mg", "2a", 0, 0, 0], ["Mg", "4g", 0, 0.3346, 0], ["Mg", "4h", 0, 0.1669, 0.5], ["Zn", "2d", 0, 0.5, 0.5], ["O", "4i", 0.2467, 0, 0.7535], ["O", "8j", 0.2472, 0.1687, 0.2479]], "relaxed_in": "r²SCAN", "starting_structure": "a calculated one from the Alexandria database"}, "values": {"host_band_gap_eV": 5.5, "stable_charges": [2, 1, 0, -1], "further_charges_may_be_stable": true, "transition_levels": [{"charges": "+2/+1", "above_valence_band_eV": 0.18, "below_conduction_band_eV": 5.32}, {"charges": "+1/0", "above_valence_band_eV": 1.52, "below_conduction_band_eV": 3.98}, {"charges": "0/-1", "above_valence_band_eV": 4.69, "below_conduction_band_eV": 0.82}]}, "ground_state": {"method": "r²SCAN", "program": "our DFT code", "energy_above_hull_meV_per_atom": 15, "magnetic_order": "none"}, "notes_on_the_results": {"notes": ["Charges from +3 to −1 were calculated, in a supercell of 96 atoms whose images lie 10.3 Å apart. There, at one mean-value k-point, away from Γ, VASP relaxed 26 defect structures with PBEsol, and then, with r²SCAN, the best at each charge that the defect held. A relaxation stops, often at its first step in the second functional, once it is predicted to gain under 4 meV more in the first or 8 meV in the second, and that gain is counted. One that runs out of steps may have up to 50 meV left. The size correction (after Kumagai and Oba) uses a static permittivity of 11.3 to 11.4 by axis. Of three sites it is on the one that is lowest at a charge of +1, by 0.03 and 0.15 eV in PBEsol. Its other charges were started only there, and on another site its levels may differ.", "The study in r²SCAN has these doubts. At a charge of +3, but for the move of the valence-band top to HSE06's, holes are bound hardly more deeply than in the perfect crystal, if at all, and may lie on the host. So that charge isn't counted. Whether a charge more positive than +2 is stable isn't known, since that turns on an energy that this method can't give. The hybrid ran only on its structures, so a level beside a charge of +3 isn't settled here either.", "As the Fermi level rises through the gap, the defect's charge goes from +2 to +1, then 0, then −1. (+2/+1) lies 0.18 eV above the valence-band top and 5.32 eV below the conduction-band bottom. (+1/0) lies 1.52 eV above the valence-band top and 3.98 eV below the conduction-band bottom. (0/−1) lies 4.69 eV above the valence-band top and 0.82 eV below the conduction-band bottom.", "Counting from the valence-band top, the study from r²SCAN's energies, in the same gap, has (+3/+2) at 0.01 eV; (+2/+1) at 0.74 eV; (+1/0) at 2.34 eV; (0/−1) at 4.45 eV. Not all of that study's levels are settled.", "At a charge of +1, it has 6 O at 1.98 Å, where Mg had 6 O at 2.08 to 2.11 Å. At a charge of 0, with three unpaired electrons and 91% of the atoms' spin on one Co, it has 6 O at 2.10 to 2.14 Å, where Mg had 6 O at 2.08 to 2.11 Å. At a charge of +2, with one unpaired electron and 83% of the atoms' spin on one Co, it has 6 O at 1.93 Å, where Mg had 6 O at 2.08 to 2.11 Å. At a charge of −1, with two unpaired electrons and 94% of the atoms' spin on one Co, it has 6 O at 2.22 Å, where Mg had 6 O at 2.08 to 2.11 Å.", "Where Co has a partly filled d or f shell, its levels are less sure, since its structures and spins come from semilocal functionals, and a hybrid too can misplace such a shell. That near the valence-band top, and at so high a charge, (+2/+1) may not lie in the gap at all, given the error of the correction for the cell's size.", "HSE06 often makes so wide a gap too narrow, by a few tenths of an eV or, in the widest, by over 2 eV, so levels may lie further from one edge or both than is given, and one just inside the true gap may be missed."]}, "run_times": {"this_property": ["Our DFT code, r²SCAN single point (12 atoms, 84 k-points): 6 s on 4 vCPUs (AMD EPYC).", "Our DFT code, HSE06 single point with band energies (12 atoms, 60 k-points, bands at 2 k-points): 35 s on 16 vCPUs (AMD EPYC).", "Our DFT code, r²SCAN single point with band energies (12 atoms, 192 k-points, bands at 4 k-points): 11 s on 4 vCPUs (AMD EPYC).", "Our DFT code, r²SCAN DFPT Γ-point phonons, permittivity and Born charges with their ground state (12 atoms, 84 k-points, further k-points of its own for the field's response): 22 s on 16 vCPUs (AMD EPYC).", "pydefect, finite-size charge corrections, 32 runs: 2 to 4 s each on 4 vCPUs, summing to 72 s.", "Its runs, timed or not, include those on the perfect crystal, and the semilocal search for the defect's structures."]}}